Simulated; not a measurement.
{"formula": "C6H9Cl3O", "space_group": "P2_1/c", "property": "relaxed structure and formation energy", "method": {"name": "r²SCAN+rVV10", "program": "dft", "known_error": "On molecular and organic crystals with hydrogen in our tests, none with a Hubbard U, it put 14 formation energies 0.1 eV per atom below their measured enthalpies, and made volumes 5% too small, on average. Its competing phases and elements may have used any of our builds. Put on one zero, their energies agreed within 0.13 meV per atom in nine of ten, but about one magnetic run in fifty ended in another state."}, "notes": ["The hull is built from a list of measured and predicted phases of these elements, in the same method. Most of those were relaxed by a learned potential and then loosely by DFT, which in a few left the potential's cell as it was.", "The formation energy leaves out zero-point energy, which matters with so much hydrogen.", "The cohesive energy is relative to free atoms, and not to free molecules.", "An organic compound can lie far above the hull and still keep, since its bonds change only over high barriers.", "The groups are judged by their atoms' distances, and leave out bonds to metals.", "A label such as C1 counts that element's sites, in the structure's order.", "The formation energy is relative to graphite, H₂ molecules, O₂ molecules and Cl₂ molecules.", "Our list of phases has no other structure of this formula, so none was compared.", "In a crystal of molecules, the gap in r²SCAN+rVV10 was typically 35 to 45% narrower than by G₀W₀ in our tests."], "caution": "Some of these results are doubtful; see the notes after them.", "structure": {"cell": {"a": 9.745, "b": 9.215, "c": 12.07, "beta": 127.33}, "sites": [["C", "4e", 0.1279, 0.1722, 0.3944], ["C", "4e", 0.1931, 0.1866, 0.9749], ["C", "4e", 0.2077, 0.1527, 0.3198], ["C", "4e", 0.2315, 0.679, 0.0565], ["C", "4e", 0.2819, 0.1982, 0.8276], ["C", "4e", 0.3383, 0.1387, 0.9685], ["H", "4e", 0.0846, 0.1101, 0.9178], ["H", "4e", 0.1151, 0.1065, 0.2161], ["H", "4e", 0.1106, 0.629, 0.0224], ["H", "4e", 0.1818, 0.1282, 0.7434], ["H", "4e", 0.2274, 0.1992, 0.0788], ["H", "4e", 0.3124, 0.0733, 0.3812], ["H", "4e", 0.358, 0.0217, 0.9778], ["H", "4e", 0.3882, 0.2035, 0.8206], ["H", "4e", 0.4595, 0.1898, 0.0529], ["O", "4e", 0.0277, 0.0892, 0.3899], ["Cl", "4e", 0.2239, 0.723, 0.9105], ["Cl", "4e", 0.2586, 0.6609, 0.6504], ["Cl", "4e", 0.3997, 0.5542, 0.1662]], "relaxed_in": "r²SCAN+rVV10", "before_relaxation": {"source": "a measured one from the Crystallography Open Database", "space_group": "P2_1/c", "cell": {"a": 9.91, "b": 9.66, "c": 12.067, "beta": 126.06}, "sites": [["C", "4e", 0.1254, 0.1838, 0.3903], ["C", "4e", 0.1746, 0.1726, 0.9505], ["C", "4e", 0.1942, 0.1596, 0.3101], ["C", "4e", 0.2468, 0.6729, 0.065], ["C", "4e", 0.255, 0.2001, 0.7993], ["C", "4e", 0.3033, 0.1254, 0.9285], ["H", "4e", 0.074, 0.118, 0.898], ["H", "4e", 0.113, 0.123, 0.225], ["H", "4e", 0.15, 0.632, 0.039], ["H", "4e", 0.166, 0.149, 0.722], ["H", "4e", 0.219, 0.174, 0.043], ["H", "4e", 0.292, 0.093, 0.365], ["H", "4e", 0.31, 0.027, 0.926], ["H", "4e", 0.357, 0.202, 0.793], ["H", "4e", 0.421, 0.165, 0.017], ["O", "4e", 0.0429, 0.1026, 0.4041], ["Cl", "4e", 0.2484, 0.7068, 0.9238], ["Cl", "4e", 0.2662, 0.6707, 0.6479], ["Cl", "4e", 0.4086, 0.5585, 0.1773]]}}, "values": {"formation_energy_eV_per_atom": -0.274, "energy_above_hull_meV_per_atom": 181, "cohesive_energy_eV_per_atom": 4.17, "band_gap_eV": 3.94, "gap_is_direct": false, "least_direct_gap_eV": 3.95, "density_g_per_cm3": 1.57, "volume_Å3_per_atom": 11.34, "magnetic_order": "none", "covalent_groups_of_non_metals_per_formula_unit": {"C5H8O": 1, "CHCl3": 1}, "dimensions_of_bonding": 0, "is_polar": false, "nearest_neighbours_Å": {"C–H": 1.09, "C–O": 1.22, "C–Cl": 1.77}, "neighbours": {"C1": "1 O at 1.22 Å and 2 C at 1.51 and 1.52 Å", "C2, C3, C5 and C6": "2 H at 1.09 to 1.10 Å (107 to 108° apart) and 2 C at 1.51 to 1.54 Å (C–C–C 103 to 105°)", "C4": "1 H at 1.09 Å and 3 Cl (2 at 1.77 and 1 at 1.78 Å)", "H1, H2, H3, H4, H5, H6, H7, H8 and H9": "1 C at 1.09 to 1.10 Å", "O": "1 C at 1.22 Å", "Cl1, Cl2 and Cl3": "1 C at 1.77 to 1.78 Å"}, "lowest_mixture_of_other_formulas": [{"formula": "CH4", "space_group": "I-43m", "share_of_atoms": 0.263, "formation_energy_eV_per_atom": -0.258, "structure_is_from": "the Materials Project"}, {"formula": "(H3O)Cl", "space_group": "R3m", "share_of_atoms": 0.263, "formation_energy_eV_per_atom": -0.969, "structure_is_from": "the Materials Project"}, {"formula": "C", "share_of_atoms": 0.263}, {"formula": "HCl", "space_group": "Cmc2_1", "share_of_atoms": 0.21, "formation_energy_eV_per_atom": -0.632, "structure_is_from": "the Materials Project"}], "energy_above_that_mixture_meV_per_atom": 181}, "measured": ["The calculation began from the structure of COD 7211798 (doi:10.1039/b914851e).", "Measured: volume 12.29 Å³/atom (178 K, diffraction)."], "notes_on_the_results": {"notes": ["DFT reaches this structure both by itself and after a learned potential has taken the relaxation's first steps. No distortion of lower symmetry was looked for, except any that an order of spins or orbitals brings, so the crystal may be unstable against one.", "The crystal's relaxation moved far from the starting structure.", "Its volume ends 8% smaller than in the measured structure from which it began. The calculation leaves out thermal and zero-point expansion.", "The strongest bonds, judged by their lengths, form separate C₅H₈O and CHCl₃ groups, and the shortest contact between those is H–O at 2.19 Å. Between atoms other than H it is C–O at 3.04 Å.", "No moments survive from a start with parallel spins.", "The band gap is indirect, from Γ to the zone-boundary point k = (0, 0.5, 0). The least direct gap lies at a point near k = (0, 0.44, 0). Here k is in the reciprocal axes of the conventional cell."]}, "run_times": {"relaxation_and_ground_state": ["The learned potential PET-MAD, first guess at the structure, which DFT may not use (76 atoms): 27 s on 4 vCPUs (Intel Xeon).", "r²SCAN+rVV10 single point, 2 runs (76 atoms, 12 k-points, spin-polarised): 29 to 32 s each on 16 vCPUs (Intel Xeon).", "r²SCAN+rVV10 relaxation, 4 runs (76 atoms): from 43 s (8 k-points, 13 steps) to 86 s (18 k-points, 12 steps) on 16 vCPUs (Intel Xeon), summing to 4.0 min.", "r²SCAN+rVV10 single point with band energies, 3 runs (76 atoms, 12 k-points): from 14 s (bands at 9 k-points) to 57 s (bands at 44 k-points) on 16 vCPUs (Intel Xeon), summing to 1.8 min.", "Together these used 1.8 vCPU-hours."]}}